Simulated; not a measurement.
{"material": "bilayer CuC₃NH₄I", "family": "bilayers of layered halides, oxides and other crystals", "design": {"layer": "CuC3NH4I"}, "joint": "bilayer CuC₃NH₄I", "method": "Two layers in vacuum, at 0 K, with their atoms and lattice relaxed in r²SCAN+rVV10 (PAW, 500 eV, and 700 eV for the lattice). They are also pressed up to 1.2 Å closer and relaxed again, and the lower minimum is kept. Stiffnesses are those between the layers' centres of mass, with each plane of atoms free to move as a whole, and that for shear is the mean of two directions. The parted layers keep the joint's lattice. Where a crystal has two unlike gaps that alternate, only one is calculated. Band gaps are found on a k-mesh, where any spin–orbit shift is r²SCAN's, and any shift to HSE06 is interpolated from a mesh that may be coarser. Energies and forces have no spin–orbit coupling or dipole correction. No other stacking, magnetic order or charge-density wave is sought.", "check_against_measurements": {"summary": "The gap was compared with those of 43 bulk crystals (Crystallography Open Database), 36 of them with halogens outermost. On the 40 that gave a value it was 0.02 Å too wide on average, and 0.11 Å off in a change between two of them, against 1.0 Å for predicting none. Only three had gaps under 2 Å, which came out about 0.16 Å too narrow, and without them the error is 0.09 Å against 0.46. All but one had at most 8 atoms in a layer's cell, as only half of the list does. The comparison leaves out hydroxides, which are unchecked, and five layers with pnictogens outermost that had been compared earlier, one of which was 1.1 Å wider than its bulk crystal. The stiffnesses were compared with 13 crystals' each, nearly all from a bulk crystal's elastic constants or vibrations, which needn't be a bilayer's. A change in the shear stiffness was off by a factor of 2.3, against 2.7 for predicting none, and one in the normal stiffness by a factor of 2.6, which is no better than predicting none. Without that same pnictogen the factors are 1.5 and 1.9. The work of separation is unchecked.", "properties": {"gap between the layers": {"bar": "met", "least_change_taken_as_resolved": "0.35 Å"}}, "failed": {"normal stiffness": "an error in a change of 0.96 in the logarithm, against a bar of 0.25 and 0.88 for predicting no change"}}, "start": "The layers began as they lie in a measured crystal, of space group 2 (the Crystallography Open Database's entry 7217321; Kitada and Ishida, CrystEngComm, 2014). Their gap began at 1.62 Å. Once relaxed, they were pressed 1.2 Å closer and relaxed again, which led to the same energy, within 0.002 J/m².", "spins": "The calculation has no spin polarisation, since parallel spins didn't lower the energy of one layer, as it began, by over 5 meV a cell.", "k_mesh": [13, 6], "values": {"normal_stiffness_GPa_per_nm": 33.0, "breathing_mode_per_cm": 28.8, "breathing_mode_share_of_rigid_motion": 0.94, "shear_stiffness_GPa_per_nm": 15.3, "shear_modes_per_cm": [15.0, 23.3], "gap_between_outermost_nuclei_angstrom": 1.543, "nearest_atoms": "H–H", "nearest_distance_angstrom": 2.41, "work_of_separation_J_per_m2": 0.223, "rigid_pull_angstrom_and_J_per_m2": [[-0.3595, 0.0432], [-0.1795, 0.0089], [0.0005, 0.0], [0.1805, 0.0062], [0.3605, 0.0207], [0.5405, 0.0391], [0.7205, 0.0586], [0.9005, 0.0777], [1.0805, 0.0954]], "one_layer_as_it_lies_in_the_joint": {"method": "HSE06 plus r²SCAN's spin–orbit shift", "band_gap_eV": 1.81}, "bilayer": {"method": "HSE06 plus r²SCAN's spin–orbit shift", "band_gap_eV": 1.89}}, "structure_before_relaxing": {"lattice_angstrom": [[4.297, 0.0, 0.0], [-2.411, 9.0284, 0.0], [0.0, 0.0, 25.92]], "symbols": ["N", "C", "Cu", "C", "C", "C", "I", "Cu", "I", "C", "H", "H", "H", "H", "N", "H", "C", "H", "H", "H", "N", "C", "Cu", "C", "C", "C", "I", "Cu", "I", "C", "H", "H", "H", "H", "N", "H", "C", "H", "H", "H"], "positions_angstrom": [[1.84, 7.627, 9.65], [1.19, 8.303, 8.667], [1.797, 5.576, 9.895], [-1.789, 8.378, 10.559], [0.428, 7.513, 7.639], [3.675, 0.65, 8.602], [2.182, 4.031, 7.753], [0.089, 3.452, 9.266], [-0.296, 4.997, 11.408], [0.696, 0.725, 10.494], [-1.36, 7.947, 11.264], [0.022, 8.115, 7.012], [1.031, 6.927, 7.176], [-0.254, 6.993, 8.071], [0.046, 1.401, 9.511], [3.246, 1.081, 7.898], [1.458, 1.516, 11.522], [1.864, 0.913, 12.149], [0.855, 2.101, 11.985], [2.14, 2.035, 11.09], [-0.737, 3.226, 16.409], [2.91, 3.902, 15.426], [3.518, 1.175, 16.654], [-0.069, 3.977, 17.318], [2.149, 3.111, 14.398], [-1.313, 5.277, 15.361], [1.491, 8.658, 14.512], [-0.602, 8.079, 16.025], [1.424, 0.596, 18.167], [0.006, 5.352, 17.253], [0.36, 3.546, 18.022], [1.742, 3.714, 13.771], [2.752, 2.526, 13.935], [1.466, 2.592, 14.83], [-0.645, 6.028, 16.27], [2.556, 5.709, 14.656], [0.767, 6.143, 18.281], [1.174, 5.54, 18.908], [0.164, 6.728, 18.744], [1.449, 6.662, 17.849]], "layer": [0, 0, 0, 0, 0, 0, 0, 0, 0, 0, 0, 0, 0, 0, 0, 0, 0, 0, 0, 0, 1, 1, 1, 1, 1, 1, 1, 1, 1, 1, 1, 1, 1, 1, 1, 1, 1, 1, 1, 1]}, "structure": {"lattice_angstrom": [[4.1791, -0.0151, 0.0], [-2.3734, 8.8361, 0.0], [0.0, 0.0, 25.92]], "symbols": ["N", "C", "Cu", "C", "C", "C", "I", "Cu", "I", "C", "H", "H", "H", "H", "N", "H", "C", "H", "H", "H", "N", "C", "Cu", "C", "C", "C", "I", "Cu", "I", "C", "H", "H", "H", "H", "N", "H", "C", "H", "H", "H"], "positions_angstrom": [[1.66, 7.466, 9.668], [1.042, 8.149, 8.678], [1.532, 5.497, 9.889], [-1.828, 8.204, 10.56], [0.274, 7.392, 7.654], [3.514, 0.695, 8.629], [2.153, 4.041, 7.796], [0.145, 3.411, 9.334], [-0.436, 4.884, 11.464], [0.649, 0.751, 10.505], [-1.329, 7.654, 11.35], [-0.308, 8.065, 7.027], [0.95, 6.812, 7.02], [-0.395, 6.669, 8.129], [0.024, 1.435, 9.523], [3.01, 1.251, 7.846], [1.419, 1.505, 11.522], [2.033, 0.836, 12.126], [0.731, 2.033, 12.188], [2.048, 2.265, 11.051], [-0.711, 3.092, 16.397], [2.844, 3.76, 15.414], [3.348, 1.101, 16.586], [-0.021, 3.816, 17.291], [2.074, 3.007, 14.397], [-1.232, 5.159, 15.359], [1.556, 8.464, 14.456], [-0.413, 7.851, 16.031], [1.34, 0.47, 18.124], [0.078, 5.199, 17.242], [0.483, 3.26, 18.073], [1.459, 3.676, 13.793], [2.761, 2.478, 13.731], [1.444, 2.246, 14.868], [-0.541, 5.882, 16.251], [2.448, 5.693, 14.569], [0.845, 5.956, 18.265], [1.428, 5.282, 18.893], [0.17, 6.536, 18.9], [1.514, 6.678, 17.791]], "layer": [0, 0, 0, 0, 0, 0, 0, 0, 0, 0, 0, 0, 0, 0, 0, 0, 0, 0, 0, 0, 1, 1, 1, 1, 1, 1, 1, 1, 1, 1, 1, 1, 1, 1, 1, 1, 1, 1, 1, 1]}, "run_times": ["r²SCAN+rVV10 single points, 2 runs (20 atoms): 13 to 63 s each on 16 vCPUs (AMD EPYC).", "r²SCAN+rVV10 relaxation of the lattice in the DFT code, 2 runs (40 atoms): 1,480 to 1,999 s each on 16 vCPUs (AMD EPYC, Intel Xeon).", "r²SCAN+rVV10 relaxation, 3 runs (20 to 40 atoms): 28 to 311 s each on 16 vCPUs (AMD EPYC).", "r²SCAN+rVV10 single points, 34 runs (40 atoms): 137 to 812 s each on 16 vCPUs (AMD EPYC, Intel Xeon).", "r²SCAN+rVV10 band edges, 4 runs (20 to 40 atoms): 14 to 110 s each on 16 vCPUs (AMD EPYC, Intel Xeon).", "r²SCAN spin–orbit band edges, 2 runs (20 to 40 atoms): 60 to 154 s each on 60 vCPUs (AMD EPYC).", "HSE06 band edges, 2 runs (20 to 40 atoms): 657 to 1,343 s each on 16 vCPUs (AMD EPYC, Intel Xeon)."]}